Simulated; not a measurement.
{"property": "core-level binding energies and their shifts (XPS)", "surface": "bare monoclinic HfO₂(001)", "species": "AlEt3 (triethylaluminium), after a reaction on the surface. It is split into C4H10Al (bonded to the surface's Hf and O) and C2H5 (bonded to the surface's Hf). Within the adsorbate 1 Al–C bond opened. Within the slab 1 Hf–O bond opened and 1 Hf–O bond formed.", "structure_from": "r²SCAN+rVV10 in our DFT code relaxed it, after a search with a learned potential. That search was for the whole adsorbate and met this product on the way, so other products may lie lower, and the barrier to it wasn't calculated. In that functional it lies at -3.77 eV from the clean slab and the free adsorbate.", "series": ["Core levels of the products of the adsorption of compounds of Al on bare monoclinic HfO₂(001), changing the ligands", "Core levels of the products of the adsorption of AlEt3 on monoclinic HfO₂(001), changing how the surface is ended"], "slab": "The slab was cut from the bulk crystal, with 4 trilayers, of which the lowest is held. Its back is bare and relaxed. Here its cell has 64 O, 32 Hf, Al, 6 C and 15 H in all, on 1.06 nm², which makes 0.95 of the added species per nm². The clean face is metastable, as a rearranged form of a slab of 96 atoms lies about 0.4 eV lower in r²SCAN+rVV10.", "definition": "A binding energy is the energy that takes one electron out of that atom's core shell, with the other electrons relaxed and the nuclei held, as in the main line of an X-ray photoelectron spectrum (XPS). It counts from the clean face's vacuum level, with the substrate's own lines held where they are on the clean face, as spectra are aligned in practice. A measured spectrum counts from the sample's Fermi level, and so lies several eV lower, so it's the distances between the lines here, the substrate's included, that compare with one. A shift is this line less the other, so that a positive one is a higher binding energy. Its initial-state part is the change in the depth of the shell's Kohn–Sham level without a hole, and its final-state part is the rest, which is negative where the hole is better screened. Satellites, multiplets and vibrations are left out.", "method": "Plane-wave PAW DFT in VASP 6.6.1, in r²SCAN, HSE06 and PBEsol, all on that one structure, with a cutoff of 450 eV, real-space projectors, Gaussian smearing of 0.05 eV, the Γ point, and the Coulomb kernel cut off across the vacuum. The PAW files are O, Hf_sv_GW, Al_GW, C and H. Each energy is the difference of two self-consistent total energies, with and without the hole (ΔSCF). The hole is spherical and has no spin, and the rest of the core is frozen. The runs have no spin. The electron leaves the slab. Our own classical correction turns the thin slab, with a hole in every cell, into a thick solid with one hole. It treats the hole as a charge in a layered dielectric (after Komsa and Pasquarello, Phys. Rev. Lett. 110, 095505, 2013), whose permittivity is the slab's own answer to a field in r²SCAN. With a hole the bands' fillings are held, with few or no empty bands, so VASP's warnings of too few bands and of their order are expected. The energy is minimised until a step gains under 3 meV, or for at most 16 steps (twice, if those still gain over 30), in PBEsol from the ground state's orbitals, and then in each other functional from the last one's. That aims at the state which grows out of the ground state, though where the hole pulls an empty level down, electrons can drift into it. Charges are Bader's, from critic2, and count the hole's own. They're only a rough guide to a shift, since a hole makes its atom's basin swell, and the border between two atoms of one element moves easily. So a species' gain of Bader electrons overstates what the hole draws from the slab, most of all where its atom is bonded to the surface. A bond here is a distance within about 0.4 Å of the sum of two covalent radii. For H that is 0.3 Å, so a line's fragment may be named without an H that bridges to the surface.", "scale": "The calculation gives only differences, so each functional is made to match one measured line of each element, which no shift depends on: Al 2p3/2 at 72.7 eV from the Fermi level in aluminium (as given by Preobrajenski et al., 2021), with HSE06 made to match r²SCAN on AlCl3 gas instead; C 1s at 290.84 eV in CH4 gas (as given by Wang and Chong, 2025); Hf 4f7/2 at 14.2 eV from the Fermi level in hafnium (as given by the X-Ray Data Booklet), with HSE06 made to match r²SCAN on HfCl4 gas instead; O 1s at 539.9 eV in H2O gas (as given by Ozaki et al., 2016). ", "known_errors": "Our lab check was on OH, water and small molecules on oxides, half of them on TiO₂. r²SCAN missed 14 measured shifts between two lines of one element in one sample by 0.30 eV on average, or 11% of their mean size (HSE06 by 0.31 eV and PBEsol by 0.29 eV), and by 1.1 at most, and had the right sign in 14 of the 14 of 0.2 eV or more. It missed 4 distances between lines of unlike elements by 0.34 eV on average, or 0.16% (HSE06 by 0.26 eV and PBEsol by 0.53 eV), and by 0.5 at most. That met our own marks. It had no case like this one, with such a species on this sort of substrate, so these values' errors may be larger. A transition metal's own line in a compound is less sure: r²SCAN missed 6 measured shifts of Ti, Cr, Fe and Co between gases by 0.45 eV on average, or 18% (HSE06 by 0.30 eV). The scale of Al and Hf is set in a metallic crystal, and carries over to other materials less well. On such scales r²SCAN's binding energies of gases were off from measurements by -0.1 to +0.1 eV for Sn, -1.2 to -0.3 eV for Ti, -1.1 to -0.3 eV for Cr, +0.3 to +0.4 eV for Fe and +0.2 to +0.9 eV for Co (at most 0.3%), and no other element was tested. A distance between such a line and another element's has that error too, and shifts between like compounds should be surer. On the molecules by which we chose the PAW files, r²SCAN's shifts differed on average from those of all-electron PySCF, whose whole core relaxes, by 0.15 eV for Al (6%; 6 molecules; 0.09 eV in the final-state part alone), 0.05 eV for C (1%; 10 molecules; 0.03 eV in the final-state part alone), 0.04 eV for Hf (2%; 3 molecules; 0.25 eV in the final-state part alone) and 0.03 eV for O (2%; 8 molecules; 0.05 eV in the final-state part alone). In tests on a few insulators and semiconductors, a line moved by 0.03 eV on average and 0.16 at most with the holes twice as far apart, at the same coverage (21 holes, in PBEsol); by 0.03 eV on average and 0.10 at most with a thicker slab (9 holes, in PBEsol); by 0.01 eV on average and 0.08 at most with a finer k-mesh (15 holes, in PBEsol); by 0.03 eV on average and 0.13 at most with a cutoff of 600 eV and exact projectors (9 holes, in r²SCAN). Between our thin slabs of one compound, the distance of the substrate's own lines from each other varies by up to about 0.4 eV (0.7 in SrTiO₃). No shift of a surface species from a free molecule was checked against measurements, and such a one also has the error of the face's vacuum level. The lines are for this coverage, and include the field of the species in the other cells. In three PBEsol tests outside metals, a quarter of the coverage moved a line by 0.14 to 0.37 eV, or 14 to 27% of the species' change to the vacuum level. A line also depends on its structure: bonds 0.02 Å shorter moved one molecule's Hf 4f by 0.22 eV.", "substrate": {"about": "Its own lines are of a hole on one atom near the clean slab's middle, which is only 5 Å under its outermost atoms, moved by their initial-state shifts to the mean of that element's atoms there.", "binding_energy_eV": {"Hf 4f7/2": {"r²SCAN": 22.11, "HSE06": 22.1, "PBEsol": 21.76}, "O 1s": {"r²SCAN": 536.05, "HSE06": 536.04, "PBEsol": 536.18}}, "standard_deviation_of_those_atoms'_levels_in_r²SCAN_eV": {"Hf": 0.02, "O": 0.19}, "electronic_permittivity_in_the_slab's_middle_in_r²SCAN": 4.2, "change_of_the_vacuum_level_from_the_clean_face's_in_r²SCAN_eV": -0.23}, "lines": [{"line": "Al 2p3/2", "atom": "Al1", "which_is": "Al in C4H10Al, bonded to 2 C, and to 2 O of the surface", "atoms_like_it_with_itself": 1, "bond_lengths_ang": {"C": [1.96, 2.04], "surface O": [1.79, 1.83]}, "height_over_the_clean_face's_outermost_heavy_atom_ang": 1.3, "binding_energy_eV": {"r²SCAN": 78.53, "HSE06": 78.48, "PBEsol": 78.44}, "shifts": [{"from": "free AlEt3's Al bonded to 3 C", "eV": {"r²SCAN": -0.37, "HSE06": -0.39, "PBEsol": -0.44}, "initial-state_part_in_r²SCAN_eV": 0.87, "final-state_part_in_r²SCAN_eV": -1.24}], "in_r²SCAN": {"bader_charge_without_and_with_the_hole_e": [2.36, 2.53], "species'_gain_of_bader_electrons_with_the_hole": 0.3, "correction_for_the_hole's_images_already_included_eV": 3.29}}, {"line": "C 1s", "atom": "C2", "which_is": "C in C2H5, bonded to 2 H and C, and to Hf of the surface", "atoms_like_it_with_itself": 1, "bond_lengths_ang": {"H": [1.1, 1.11], "C": [1.53], "surface Hf": [2.26]}, "height_over_the_clean_face's_outermost_heavy_atom_ang": 1.0, "binding_energy_eV": {"r²SCAN": 288.47, "HSE06": 288.53, "PBEsol": 288.59}, "shifts": [{"from": "free AlEt3's C bonded to 2 H, C and Al", "eV": {"r²SCAN": -0.89, "HSE06": -0.87, "PBEsol": -0.89}, "initial-state_part_in_r²SCAN_eV": 0.55, "final-state_part_in_r²SCAN_eV": -1.44}], "in_r²SCAN": {"bader_charge_without_and_with_the_hole_e": [-0.49, -1.23], "species'_gain_of_bader_electrons_with_the_hole": 0.27, "correction_for_the_hole's_images_already_included_eV": 3.21}}, {"line": "C 1s", "atom": "C3", "which_is": "C in C4H10Al, bonded to 2 H, C and Al, and to Hf of the surface", "atoms_like_it_with_itself": 1, "bond_lengths_ang": {"H": [1.1, 1.1], "C": [1.54], "Al": [2.04], "surface Hf": [2.6]}, "height_over_the_clean_face's_outermost_heavy_atom_ang": 1.8, "binding_energy_eV": {"r²SCAN": 288.85, "HSE06": 288.91, "PBEsol": 289.01}, "shifts": [{"from": "free AlEt3's C bonded to 2 H, C and Al", "eV": {"r²SCAN": -0.51, "HSE06": -0.49, "PBEsol": -0.47}, "initial-state_part_in_r²SCAN_eV": 0.79, "final-state_part_in_r²SCAN_eV": -1.3}], "in_r²SCAN": {"bader_charge_without_and_with_the_hole_e": [-0.76, -1.36], "species'_gain_of_bader_electrons_with_the_hole": 0.21, "correction_for_the_hole's_images_already_included_eV": 3.34}}, {"line": "C 1s", "atom": "C4", "which_is": "C in C4H10Al, bonded to 2 H, C and Al", "atoms_like_it_with_itself": 1, "bond_lengths_ang": {"H": [1.09, 1.1], "C": [1.54], "Al": [1.96]}, "height_over_the_clean_face's_outermost_heavy_atom_ang": 2.9, "binding_energy_eV": {"r²SCAN": 288.81, "HSE06": 288.86, "PBEsol": 288.97}, "shifts": [{"from": "free AlEt3's C bonded to 2 H, C and Al", "eV": {"r²SCAN": -0.55, "HSE06": -0.54, "PBEsol": -0.51}, "initial-state_part_in_r²SCAN_eV": 0.45, "final-state_part_in_r²SCAN_eV": -1.0}], "in_r²SCAN": {"bader_charge_without_and_with_the_hole_e": [-0.65, -1.32], "species'_gain_of_bader_electrons_with_the_hole": 0.16, "correction_for_the_hole's_images_already_included_eV": 3.54}}, {"line": "C 1s", "atom": "C5", "which_is": "C in C2H5, bonded to 3 H and C", "atoms_like_it_with_itself": 1, "bond_lengths_ang": {"H": [1.09, 1.09, 1.09], "C": [1.53]}, "height_over_the_clean_face's_outermost_heavy_atom_ang": 1.5, "binding_energy_eV": {"r²SCAN": 289.59, "HSE06": 289.62, "PBEsol": 289.59}, "shifts": [{"from": "free AlEt3's C bonded to 3 H and C", "eV": {"r²SCAN": -0.75, "HSE06": -0.73, "PBEsol": -0.78}, "initial-state_part_in_r²SCAN_eV": 0.64, "final-state_part_in_r²SCAN_eV": -1.39}], "in_r²SCAN": {"bader_charge_without_and_with_the_hole_e": [0.11, -1.09], "species'_gain_of_bader_electrons_with_the_hole": 0.18, "correction_for_the_hole's_images_already_included_eV": 3.29}}, {"line": "C 1s", "atom": "C6", "which_is": "C in C4H10Al, bonded to 3 H and C", "atoms_like_it_with_itself": 2, "bond_lengths_ang": {"H": [1.09, 1.09, 1.1], "C": [1.54]}, "height_over_the_clean_face's_outermost_heavy_atom_ang": 2.7, "binding_energy_eV": {"r²SCAN": 289.72, "HSE06": 289.74, "PBEsol": 289.76}, "shifts": [{"from": "free AlEt3's C bonded to 3 H and C", "eV": {"r²SCAN": -0.62, "HSE06": -0.61, "PBEsol": -0.61}, "initial-state_part_in_r²SCAN_eV": 0.44, "final-state_part_in_r²SCAN_eV": -1.06}], "in_r²SCAN": {"bader_charge_without_and_with_the_hole_e": [0.08, -1.05], "species'_gain_of_bader_electrons_with_the_hole": 0.12, "range_of_the_like_atoms'_initial-state_shifts_from_this_one_eV": [0.0, 0.07], "correction_for_the_hole's_images_already_included_eV": 3.54}}, {"line": "Hf 4f7/2", "atom": "Hf7", "which_is": "surface Hf bonded to 6 O, and to C of the species", "atoms_like_it_with_itself": 1, "bond_lengths_ang": {"O": [2.02, 2.02, 2.09, 2.19, 2.39, 2.43], "species C": [2.6]}, "height_over_the_clean_face's_outermost_heavy_atom_ang": -0.8, "binding_energy_eV": {"r²SCAN": 22.13, "HSE06": 22.14, "PBEsol": 21.77}, "shifts": [{"from": "the substrate's own line", "eV": {"r²SCAN": 0.02, "HSE06": 0.04, "PBEsol": 0.02}, "initial-state_part_in_r²SCAN_eV": 0.06, "final-state_part_in_r²SCAN_eV": -0.04}], "in_r²SCAN": {"bader_charge_without_and_with_the_hole_e": [2.59, 2.66], "correction_for_the_hole's_images_already_included_eV": 3.07}}, {"line": "O 1s", "atom": "O8", "which_is": "surface O bonded to 2 Hf, and to Al of the species", "atoms_like_it_with_itself": 1, "bond_lengths_ang": {"Hf": [1.98, 2.39], "species Al": [1.79]}, "height_over_the_clean_face's_outermost_heavy_atom_ang": 0.1, "binding_energy_eV": {"r²SCAN": 535.57, "HSE06": 535.52, "PBEsol": 535.68}, "shifts": [{"from": "the substrate's own line", "eV": {"r²SCAN": -0.48, "HSE06": -0.53, "PBEsol": -0.5}, "initial-state_part_in_r²SCAN_eV": -0.76, "final-state_part_in_r²SCAN_eV": 0.28}], "in_r²SCAN": {"bader_charge_without_and_with_the_hole_e": [-1.43, -0.84], "correction_for_the_hole's_images_already_included_eV": 3.12}}, {"line": "O 1s", "atom": "O9", "which_is": "surface O bonded to 2 Hf, and to Al of the species", "atoms_like_it_with_itself": 1, "bond_lengths_ang": {"Hf": [2.03, 2.19], "species Al": [1.83]}, "height_over_the_clean_face's_outermost_heavy_atom_ang": 0.1, "binding_energy_eV": {"r²SCAN": 535.96, "HSE06": 535.93, "PBEsol": 536.06}, "shifts": [{"from": "the substrate's own line", "eV": {"r²SCAN": -0.09, "HSE06": -0.11, "PBEsol": -0.13}, "initial-state_part_in_r²SCAN_eV": -0.32, "final-state_part_in_r²SCAN_eV": 0.23}], "in_r²SCAN": {"bader_charge_without_and_with_the_hole_e": [-1.44, -0.85], "correction_for_the_hole's_images_already_included_eV": 3.11}}, {"line": "Hf 4f7/2", "atom": "Hf10", "which_is": "surface Hf bonded to 4 O, and to C of the species", "atoms_like_it_with_itself": 1, "bond_lengths_ang": {"O": [1.93, 1.97, 2.1, 2.24], "species C": [2.26]}, "height_over_the_clean_face's_outermost_heavy_atom_ang": -0.8, "binding_energy_eV": {"r²SCAN": 21.78, "HSE06": 21.76, "PBEsol": 21.49}, "shifts": [{"from": "the substrate's own line", "eV": {"r²SCAN": -0.34, "HSE06": -0.35, "PBEsol": -0.27}, "initial-state_part_in_r²SCAN_eV": -0.48, "final-state_part_in_r²SCAN_eV": 0.14}], "in_r²SCAN": {"bader_charge_without_and_with_the_hole_e": [2.49, 2.58], "correction_for_the_hole's_images_already_included_eV": 3.04}}], "agreement_of_the_functionals": {"shifts_whose_sign_they_agree_on": 8, "shifts_whose_sign_they_disagree_on": 0, "other_shifts_within_0.1_eV_of_zero_in_one_or_more": 2, "their_mean_span": "0.04 eV, or 9% of the shifts' mean size"}, "clean_face's_top_atoms'_binding_energies_in_r²SCAN_eV": ["O bonded to 2 Hf, 0.3 Å deep: 535.15", "Hf bonded to 5 O, 0.9 Å deep: 22.14", "Hf bonded to 6 O, 1.1 Å deep: 21.97", "O bonded to 3 Hf, 1.7 Å deep: 536.33", "O bonded to 4 Hf, 2.0 Å deep: 536.36", "O bonded to 4 Hf, 2.6 Å deep: 536.13"], "structure": {"about": "In Å, with z along the outward normal. The atoms with lines are numbered, and the rest of the species and the slab's nearest atoms follow.", "cell_ang": [[10.179, 0.0, 0.0], [0.0, 10.368, 0.0], [0.0, 0.0, 24.0]], "atoms": ["Al1 0.00 0.00 0.00", "C2 -3.56 -1.33 -0.30", "C3 1.99 -0.07 0.44", "C4 -1.15 0.38 1.54", "C5 -2.69 -2.49 0.16", "C6 -1.90 1.71 1.36", "Hf7 1.67 -0.36 -2.12", "O8 0.17 1.28 -1.23", "O9 -0.10 -1.33 -1.26", "Hf10 -3.83 -0.01 -2.11", "H -2.48 1.98 2.24", "H -1.22 2.54 1.16", "H -2.60 1.68 0.52", "H -1.85 -0.41 1.78", "H -0.49 0.46 2.41", "H -1.74 -2.15 0.58", "H -3.18 -3.11 0.92", "H -2.44 -3.18 -0.65", "H -4.62 -1.67 -0.28", "H -3.58 -0.56 0.50", "C 2.23 1.31 1.10", "H 2.41 2.08 0.34", "H 1.37 1.65 1.69", "H 3.09 1.29 1.77", "H 1.93 -0.86 1.20", "H 2.93 -0.35 -0.06", "O -4.96 1.30 -1.25", "O -2.38 1.10 -2.86", "Hf -0.89 2.42 -2.47", "O 2.71 1.19 -2.89", "O 3.33 -1.47 -1.83", "Hf -0.38 -2.95 -2.46", "O 1.08 -1.80 -3.51", "O -4.23 -1.64 -3.38", "O -4.78 0.90 -3.92", "O -2.15 6.44 -2.86", "O 0.41 0.78 -3.86", "O -7.07 3.77 -1.48", "O -4.74 6.13 -1.36", "Hf -5.72 -2.92 -2.57", "Hf -3.42 5.03 -2.29", "O -2.00 3.78 -1.58", "O 0.55 -4.29 -1.31", "O 0.72 3.46 -3.39", "O -1.43 -1.92 -4.14", "Hf -5.98 2.47 -2.47", "Hf -3.19 1.92 -4.78", "Hf 1.90 1.92 -4.75", "Hf -5.39 -0.66 -5.18", "O -6.48 -2.16 -4.47"]}, "run_times": ["the ground state of a slab in VASP, in PBEsol and then r²SCAN and then HSE06, with its answer to a field (118 atoms): 1,814 s on 16 vCPUs (Intel Xeon).", "a core hole of a slab in VASP, in PBEsol and then r²SCAN and then HSE06, 10 runs (118 atoms): 991 to 1,428 s each on 16 vCPUs (AMD EPYC, Intel Xeon)."]}